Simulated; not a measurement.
{"formula": "CoNi2", "space_group": "P2_1/m", "property": "electric field gradients and quadrupole couplings", "method": {"name": "r²SCAN", "program": "our DFT code", "known_error": "In our tests on 74 crystals, none a known magnet or with a U, 83 quadrupole couplings lay typically 10% from the measured ones, but small ones can be far off, and in four salts with nearly degenerate d orbitals Fe's Mössbauer splittings were mostly 1.6 to 3 times too large."}, "notes": ["The gradients are for atoms at rest. Vzz is the tensor's principal value of largest size. A coupling is the size of eQVzz/h, for the isotope's tabulated quadrupole moment Q (Stone, IAEA, INDC(NDS)-0833, 2021). A site's number counts its element's sites in the structure's order.", "The gradients are those of the magnetic state, whose order, uneven filling of the orbitals or slight distortion can give a site a gradient or an asymmetry that the structure's symmetry forbids. Where it makes a site's atoms differ, the largest is given. An NQR line leaves out the hyperfine field of that order, which would split it.", "The remaining notes are on the crystal's structure and ground state.", "r²SCAN puts the magnetic metals Cr, Fe and Co too low in energy beside many of their compounds, so one that has been made can seem unstable, most of all where that element is among its competing phases.", "r²SCAN can give a metal moments that are too large, or that the real one lacks, and can choose the wrong order."], "caution": "Some of these results are doubtful; see the notes after them.", "values": {"sites": {"Co": {"Vzz_1e21_V_per_m2": 1.57, "asymmetry": 0.34, "Vzz_axis": "at 21° to its shortest bond (to Ni)", "isotope": "59Co", "quadrupole_coupling_size_MHz": 15.9, "highest_NQR_line_MHz": 3.37}, "Ni1": {"Vzz_1e21_V_per_m2": -0.71, "asymmetry": 1.0, "isotope": "61Ni", "quadrupole_coupling_size_MHz": 2.8, "highest_NQR_line_MHz": 1.61}, "Ni2": {"Vzz_1e21_V_per_m2": 0.71, "asymmetry": 0.78, "isotope": "61Ni", "quadrupole_coupling_size_MHz": 2.77, "highest_NQR_line_MHz": 1.52}}}, "structure": {"cell": {"a": 4.291, "b": 2.445, "c": 6.041, "beta": 90.3}, "sites": [["Co", "2e", 0.0864, 0.25, 0.3331], ["Ni", "2e", 0.4148, 0.25, 0.665], ["Ni", "2e", 0.7504, 0.25, 0.0013]], "relaxed_in": "r²SCAN", "starting_structure": "a calculated one from the Alexandria database"}, "ground_state": {"method": "r²SCAN", "program": "our DFT code", "energy_above_hull_meV_per_atom": 26, "magnetic_order": "ferromagnetic"}, "notes_on_the_results": {"notes": ["By Löwdin's projections, Co's d orbitals hold 7.74 electrons, and dxy + dx²−y² − (dxz + dyz)/2 − dz² is +0.05, with z along the axis of Vzz. These counts move charge from anions to cations, so they compare only between sites with like neighbours, and to about 0.03 electron. A positive imbalance makes Vzz more positive, but uneven p orbitals, which aren't counted, often outweigh it.", "The gradient at Ni1 and Ni2 is less sure than the known error says. In our repeats of gradients over 0.3 × 10²¹ V/m² that passed our other checks, our DFT code's and VASP's sizes differed by over a quarter at 17 of 48 sites of Ni and 12 of 44 of Ir, against 4% of all others.", "At Ni1 and Ni2, a coarser mesh of k-points may change the gradient by up to a quarter, or by 0.04 × 10²¹ V/m² where it is small.", "Where the asymmetry is near 1, Vzz's sign and axis say little.", "The remaining notes are on the crystal's structure and ground state.", "Another structure of this formula, one from Alexandria in space group Immm, lies 21 meV per atom below the crystal."]}, "run_times": {"this_property": ["Our DFT code, r²SCAN single point with electric field gradients, 2 runs (6 atoms, spin-polarised): 87 s (2,926 k-points) and 1.8 min (5,984 k-points) on 16 vCPUs (AMD EPYC).", "Our DFT code, r²SCAN single point (6 atoms, 1,280 k-points, spin-polarised): 55 s on 16 vCPUs (AMD EPYC).", "Together these used 67 vCPU-minutes."]}}